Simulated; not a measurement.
{"material": "Zr₂Rh on Si(110)", "family": "metallic compounds on silicon and germanium", "design": {"semiconductor": "Si", "face": "(110)", "contact": "Zr2Rh"}, "name": "Zr₂Rh on Si(110)", "semiconductor": "Si", "semiconductor_face": "(110)", "contact": "Zr2Rh", "contact_structure": "relaxed from COD 1524522", "contact_space_group": "I4/mcm", "spin": "none, so any magnetic order is left out", "terminating_element": null, "segregated_element": null, "method": "Periodic cells of alternating semiconductor and contact, each with two interfaces and its own orientation of the contact, which takes the strain. The learned potential PET-MAD chose each cell's endings and arrangement. Our DFT code then relaxed all but the semiconductor's middle in r²SCAN (PAW, 480 eV). A barrier joins r²SCAN's Fermi level to the bulk's HSE06 band edges through the electrostatic potential in that middle, with spin–orbit coupling in the valence edge. It and the interface energy are means of the cell's two interfaces. The interface energy is against the bulk semiconductor and the strained contact, whose strain energy is the learned potential's, at the chemical potentials given, which are in the middle of any range that is left free, and against the pure element for any added atoms. That with no reservoir has each cell at the potentials that favour it least, of those that the two crystals allow. A relaxation has settled once its forces are under 0.12 eV/Å and the next step promises under 0.03 eV, or once they are under 0.35 eV/Å and two steps have gained under 0.03 eV.", "check_against_measurements": {"summary": "This method failed its comparison with measurements on such contacts. Against published barriers of 12 compound contacts on Si and Ge, half of them sputtered nitrides and most with one reading, it was 0.30 eV off (root mean square). The difference between two contacts was 0.36 eV off, which is worse than the 0.26 eV of predicting none, and had the right sign in only 7 of 18 pairs that differ by 0.2 eV or more. Three of the nitrides, including the worst miss, had an amorphous layer at the interface, which the calculation lacks, but it fails without them too. SiGe and interface energies are unchecked. So these values are this method's, and aren't known to be a real contact's.", "properties": {}}, "notes": ["every interface is clean and at 0 K; the search lets the outer 3 to 4 Å of each crystal mix, which for a reactive metal can take up most or all of the contact, as that may be only 11 Å thick", "the search is short and can miss the lowest arrangement, and the barriers have no image lowering or band bending", "the k-mesh is shifted to leave out the zone's centre, so states at a band's very edge aren't sampled; a negative barrier means that the Fermi level lies in the band, and its size is rough", "VASP supplied the band edges' small steps from the k-mesh to the true extrema, and the spin–orbit shift"], "caution": "Some of these results are doubtful; see the notes after them.", "electron_barrier_eV": 0.29, "hole_barrier_eV": 0.83, "hse06_band_gap_eV": 1.12, "interface_energy_J_per_m2": -0.41, "interface_energy_with_no_reservoir_J_per_m2": -0.27, "values_are": "means over the cells", "cells_without_a_result": 0, "barrier_standard_error_eV": 0.07, "barrier_standard_error_is": "from the 0.14 eV by which such a contact's cells usually scatter", "chemical_potentials_against_the_elements_eV": {"Si": 0.0, "Zr": -0.44, "Rh": -0.89}, "cells": [{"contact_face": "(110)", "contact_strains_percent": [3.3, -2.5], "area_angstrom2": 104.6, "formula": "Rh26Si139Zr48", "electron_barrier_eV": 0.32, "hole_barrier_eV": 0.79, "interface_energy_J_per_m2": -0.44, "depth_of_the_deepest_atom_whose_bonding_differs_from_the_bulks_angstrom": 4.0, "k_mesh": [6, 2, 1], "largest_force_eV_per_angstrom": 0.074, "relaxation_settled": true, "thickest_mixed_layer_angstrom": 2.6, "contact_atoms": 74, "contact_atoms_over_3.6_angstrom_from_the_semiconductors": 32, "structure_from_the_learned_potential": {"lattice_angstrom": [[0.0, 5.44, 0.0], [-19.232, 0.0, 0.0], [-6.645, 1.286, 39.497]], "species": ["Zr", "Zr", "Zr", "Zr", "Rh", "Rh", "Rh", "Rh", "Rh", "Rh", "Rh", "Zr", "Rh", "Zr", "Zr", "Zr", "Si", "Si", "Si", "Si", "Si", "Zr", "Zr", "Zr", "Si", "Zr", "Zr", "Si", "Si", "Si", "Rh", "Si", "Zr", "Zr", "Si", "Si", "Si", "Si", "Si", "Si", "Si", "Si", "Si", "Si", "Si", "Si", "Si", "Si", "Si", "Si", "Si", "Si", "Si", "Si", "Si", "Si", "Si", "Si", "Si", "Si", "Si", "Si", "Si", "Si", "Si", "Si", "Si", "Si", "Si", "Si", "Si", "Si", "Si", "Si", "Si", "Si", "Si", "Si", "Si", "Si", "Si", "Si", "Si", "Si", "Si", "Si", "Si", "Si", "Si", "Si", "Si", "Si", "Si", "Si", "Si", "Si", "Si", "Si", "Si", "Si", "Si", "Si", "Si", "Si", "Si", "Si", "Si", "Si", "Si", "Si", "Si", "Si", "Si", "Si", "Si", "Si", "Si", "Si", "Si", "Si", "Si", "Si", "Si", "Si", "Si", "Si", "Si", "Si", "Si", "Si", "Si", "Si", "Si", "Si", "Si", "Si", "Si", "Si", "Si", "Si", "Si", "Si", "Si", "Si", "Si", "Si", "Si", "Si", "Si", "Si", "Si", "Si", "Si", "Si", "Zr", "Rh", "Si", "Si", "Si", "Si", "Si", "Si", "Si", "Si", "Si", "Zr", "Zr", "Zr", "Zr", "Rh", "Rh", "Rh", "Rh", "Rh", "Rh", "Rh", "Rh", "Zr", "Zr", "Zr", "Zr", "Zr", "Zr", "Zr", "Zr", "Zr", "Zr", "Zr", "Zr", "Zr", "Zr", "Zr", "Zr", "Rh", "Rh", "Rh", "Rh", "Rh", "Rh", "Rh", "Rh", "Zr", "Zr", "Zr", "Zr", "Zr", "Zr", "Zr", "Zr", "Zr", "Zr", "Zr", "Zr"], "cartesian_positions_angstrom": [[-13.69, 0.682, -17.821], [-8.932, 3.666, -17.718], [-4.221, 0.861, -17.614], [-18.681, 3.588, -17.41], [-1.974, 2.115, -16.973], [-8.918, 0.847, -17.021], [-6.565, 4.998, -16.988], [-4.206, 3.55, -16.942], [-13.772, 3.406, -16.842], [-11.261, 2.281, -16.735], [-16.219, 4.668, -16.424], [-16.107, 1.923, -16.266], [-18.674, 0.837, -16.194], [-6.513, 2.333, -15.901], [-11.259, 5.065, -15.809], [-1.924, 5.006, -15.72], [-14.108, 5.061, -15.285], [-13.104, 1.746, -15.298], [-9.235, 2.484, -15.3], [-4.982, 5.037, -15.179], [-0.839, 2.498, -15.022], [-8.109, 5.018, -14.491], [-18.086, 4.136, -14.225], [-3.588, 2.438, -14.205], [-17.617, 1.447, -13.989], [-15.072, 2.866, -13.632], [-11.251, 2.689, -13.536], [-15.728, 0.113, -13.576], [-3.321, 5.247, -13.397], [-5.981, 1.153, -13.474], [-8.003, 2.471, -13.23], [-10.446, 0.07, -13.164], [-0.75, 0.986, -12.835], [-13.131, 0.239, -12.799], [-7.784, 4.378, -11.779], [-17.228, 2.72, -11.744], [-0.068, 3.972, -11.702], [-5.964, 2.674, -11.641], [-4.028, 4.056, -11.541], [-13.23, 2.789, -11.526], [-2.126, 2.757, -11.523], [-9.505, 2.648, -11.387], [-15.218, 4.172, -11.392], [-11.235, 4.208, -11.277], [-19.212, 5.389, -9.778], [-17.314, 1.388, -9.756], [-1.962, 1.266, -9.703], [-7.677, 5.411, -9.645], [-5.808, 1.387, -9.648], [-3.931, 5.42, -9.629], [-13.396, 1.44, -9.581], [-15.344, 0.111, -9.555], [-9.546, 1.36, -9.472], [-11.486, 0.083, -9.412], [-17.317, 2.727, -7.78], [-1.914, 2.682, -7.773], [-0.008, 4.083, -7.779], [-7.659, 4.082, -7.698], [-3.847, 4.049, -7.718], [-5.768, 2.698, -7.693], [-15.396, 4.108, -7.686], [-13.463, 2.765, -7.645], [-9.58, 2.746, -7.609], [-11.522, 4.075, -7.589], [-13.478, 1.361, -5.758], [-9.595, 1.353, -5.734], [-5.75, 1.35, -5.766], [-1.913, 1.364, -5.799], [-17.326, 1.382, -5.811], [-11.539, 0.03, -5.723], [-7.672, -0.0, -5.771], [-3.829, -0.016, -5.788], [-0.002, -0.014, -5.812], [-15.41, 0.014, -5.759], [-11.539, 4.08, -3.846], [-7.693, 4.08, -3.846], [-3.846, 4.08, -3.846], [0.0, 4.08, -3.846], [-15.386, 4.08, -3.846], [-9.616, 2.72, -3.846], [-5.77, 2.72, -3.846], [-1.923, 2.72, -3.846], [-17.309, 2.72, -3.846], [-13.462, 2.72, -3.846], [-9.616, 1.36, -1.923], [-5.77, 1.36, -1.923], [-1.923, 1.36, -1.923], [-17.309, 1.36, -1.923], [-13.462, 1.36, -1.923], [-7.693, 0.0, -1.923], [-3.846, 0.0, -1.923], [-19.232, 0.0, -1.923], [-15.386, 0.0, -1.923], [-11.539, 0.0, -1.923], [-7.693, 4.08, 0.0], [-3.846, 4.08, 0.0], [0.0, 4.08, 0.0], [-15.386, 4.08, 0.0], [-11.539, 4.08, 0.0], [-5.77, 2.72, 0.0], [-1.923, 2.72, 0.0], [-17.309, 2.72, 0.0], [-13.462, 2.72, 0.0], [-9.616, 2.72, 0.0], [-5.77, 1.36, 1.923], [-1.923, 1.36, 1.923], [-17.309, 1.36, 1.923], [-13.462, 1.36, 1.923], [-9.616, 1.36, 1.923], [-3.846, 0.0, 1.923], [-19.232, 0.0, 1.923], [-15.386, 0.0, 1.923], [-11.539, 0.0, 1.923], [-7.693, 0.0, 1.923], [-3.846, 4.08, 3.846], [0.0, 4.08, 3.846], [-15.386, 4.08, 3.846], [-11.539, 4.08, 3.846], [-7.693, 4.08, 3.846], [-1.923, 2.72, 3.846], [-17.309, 2.72, 3.846], [-13.462, 2.72, 3.846], [-9.616, 2.72, 3.846], [-5.77, 2.72, 3.846], [-1.953, 1.335, 5.748], [-17.298, 1.313, 5.703], [-13.442, 1.368, 5.78], [-9.608, 1.391, 5.832], [-5.798, 1.363, 5.802], [-0.008, 0.025, 5.691], [-15.368, 0.003, 5.764], [-11.52, 0.005, 5.803], [-7.709, -0.023, 5.833], [-3.884, 0.001, 5.752], [-19.247, 4.019, 7.502], [-17.307, 2.657, 7.592], [-13.463, 2.769, 7.674], [-3.85, 4.055, 7.639], [-1.953, 2.724, 7.626], [-15.397, 4.067, 7.673], [-7.66, 4.072, 7.845], [-9.637, 2.746, 7.835], [-11.545, 4.141, 7.781], [-5.753, 2.684, 7.772], [-19.491, 0.125, 9.212], [-17.35, 1.171, 9.534], [-7.59, 0.092, 9.771], [-13.569, 1.478, 9.603], [-3.71, 5.385, 9.536], [-11.691, 0.084, 9.721], [-15.329, 5.354, 9.66], [-1.996, 1.585, 9.671], [-9.618, 1.386, 9.819], [-5.525, 1.382, 9.759], [-17.527, 3.82, 10.062], [-8.498, 3.437, 10.531], [-0.918, 4.003, 10.835], [-4.456, 2.325, 11.747], [-13.698, 2.45, 11.755], [-3.232, 4.471, 11.676], [-12.435, 4.547, 11.776], [-9.085, 5.166, 11.973], [-17.31, 1.838, 11.923], [-7.755, 1.807, 11.986], [-18.483, -0.179, 12.071], [-6.18, 4.859, 12.31], [-1.286, 1.894, 12.426], [-10.69, 2.104, 12.426], [-15.521, 4.873, 12.491], [-1.285, 4.684, 13.247], [-15.508, 2.184, 13.383], [-17.961, 3.479, 13.463], [-3.674, 0.689, 13.364], [-13.152, 0.765, 13.406], [-8.397, 3.488, 13.562], [-10.802, 4.818, 13.534], [-6.021, 2.112, 13.549], [-3.639, 3.43, 14.274], [-13.151, 3.48, 14.31], [-8.409, 0.756, 14.468], [-18.012, 0.806, 14.468], [-0.418, 3.432, 15.682], [-1.999, 0.705, 15.681], [-14.807, 0.785, 15.673], [-16.437, 3.528, 15.713], [-6.808, 3.491, 15.811], [-9.999, 3.468, 15.799], [-11.618, 0.788, 15.736], [-5.169, 0.728, 15.746], [-18.091, 0.731, 17.368], [-13.2, 3.492, 17.311], [-8.307, 0.755, 17.476], [-3.649, 3.445, 17.378], [-1.245, 4.769, 18.036], [-15.63, 2.098, 18.021], [-10.761, 4.88, 18.074], [-5.983, 2.093, 18.067], [-18.047, 3.446, 18.022], [-13.198, 0.77, 18.013], [-8.375, 3.469, 18.131], [-3.634, 0.692, 18.02], [-1.278, 2.054, 18.772], [-15.629, 4.835, 18.694], [-10.788, 2.161, 18.769], [-5.953, 4.804, 19.035], [-18.866, 4.813, 20.381], [-14.029, 2.206, 20.264], [-9.12, 4.91, 20.39], [-4.412, 2.03, 20.502], [-17.267, 2.118, 20.349], [-12.381, 4.878, 20.293], [-7.456, 2.112, 20.506], [-2.871, 4.756, 20.445]]}, "structure_relaxed_in_r2scan": {"lattice_angstrom": [[0.0, 5.44, 0.0], [-19.232, 0.0, 0.0], [-6.653, 1.322, 39.431]], "species": ["Zr", "Zr", "Zr", "Zr", "Rh", "Rh", "Rh", "Rh", "Rh", "Rh", "Rh", "Zr", "Rh", "Zr", "Zr", "Zr", "Si", "Si", "Si", "Si", "Si", "Zr", "Zr", "Zr", "Si", "Zr", "Zr", "Si", "Si", "Si", "Rh", "Si", "Zr", "Zr", "Si", "Si", "Si", "Si", "Si", "Si", "Si", "Si", "Si", "Si", "Si", "Si", "Si", "Si", "Si", "Si", "Si", "Si", "Si", "Si", "Si", "Si", "Si", "Si", "Si", "Si", "Si", "Si", "Si", "Si", "Si", "Si", "Si", "Si", "Si", "Si", "Si", "Si", "Si", "Si", "Si", "Si", "Si", "Si", "Si", "Si", "Si", "Si", "Si", "Si", "Si", "Si", "Si", "Si", "Si", "Si", "Si", "Si", "Si", "Si", "Si", "Si", "Si", "Si", "Si", "Si", "Si", "Si", "Si", "Si", "Si", "Si", "Si", "Si", "Si", "Si", "Si", "Si", "Si", "Si", "Si", "Si", "Si", "Si", "Si", "Si", "Si", "Si", "Si", "Si", "Si", "Si", "Si", "Si", "Si", "Si", "Si", "Si", "Si", "Si", "Si", "Si", "Si", "Si", "Si", "Si", "Si", "Si", "Si", "Si", "Si", "Si", "Si", "Si", "Si", "Si", "Si", "Si", "Si", "Si", "Zr", "Rh", "Si", "Si", "Si", "Si", "Si", "Si", "Si", "Si", "Si", "Zr", "Zr", "Zr", "Zr", "Rh", "Rh", "Rh", "Rh", "Rh", "Rh", "Rh", "Rh", "Zr", "Zr", "Zr", "Zr", "Zr", "Zr", "Zr", "Zr", "Zr", "Zr", "Zr", "Zr", "Zr", "Zr", "Zr", "Zr", "Rh", "Rh", "Rh", "Rh", "Rh", "Rh", "Rh", "Rh", "Zr", "Zr", "Zr", "Zr", "Zr", "Zr", "Zr", "Zr", "Zr", "Zr", "Zr", "Zr"], "cartesian_positions_angstrom": [[-13.726, 0.627, -17.8], [-8.922, 3.663, -17.75], [-4.208, 0.845, -17.69], [-18.631, 3.604, -17.393], [-1.965, 2.109, -16.967], [-8.958, 0.82, -16.947], [-6.571, 4.996, -16.924], [-4.235, 3.506, -16.883], [-13.782, 3.347, -16.861], [-11.28, 2.276, -16.693], [-16.166, 4.699, -16.315], [-16.112, 1.945, -16.289], [-18.651, 0.855, -16.136], [-6.498, 2.335, -15.969], [-11.222, 5.072, -15.764], [-1.943, 5.03, -15.763], [-14.007, 4.925, -15.228], [-13.133, 1.686, -15.27], [-9.215, 2.548, -15.31], [-4.88, 5.173, -15.214], [-0.888, 2.524, -15.007], [-8.131, 5.099, -14.492], [-18.128, 4.14, -14.204], [-3.622, 2.443, -14.18], [-17.6, 1.447, -13.956], [-15.143, 2.832, -13.622], [-11.312, 2.709, -13.558], [-15.738, 0.067, -13.66], [-3.252, 5.256, -13.389], [-5.956, 1.152, -13.478], [-7.937, 2.484, -13.216], [-10.467, 0.08, -13.122], [-0.754, 0.985, -12.85], [-13.162, 0.178, -12.754], [-7.838, 4.406, -11.836], [-17.25, 2.691, -11.741], [-0.061, 4.022, -11.669], [-5.952, 2.696, -11.659], [-4.013, 4.084, -11.543], [-13.25, 2.8, -11.554], [-2.106, 2.776, -11.514], [-9.555, 2.51, -11.493], [-15.24, 4.157, -11.396], [-11.183, 4.169, -11.265], [-19.214, 5.387, -9.72], [-17.332, 1.396, -9.74], [-1.956, 1.287, -9.691], [-7.685, 5.373, -9.674], [-5.827, 1.384, -9.677], [-3.928, 5.438, -9.624], [-13.407, 1.463, -9.597], [-15.355, 0.12, -9.573], [-9.557, 1.334, -9.506], [-11.515, 0.07, -9.43], [-17.315, 2.734, -7.768], [-1.924, 2.691, -7.758], [-0.011, 4.082, -7.741], [-7.663, 4.074, -7.709], [-3.862, 4.053, -7.72], [-5.776, 2.688, -7.708], [-15.396, 4.117, -7.693], [-13.468, 2.765, -7.645], [-9.585, 2.739, -7.644], [-11.528, 4.073, -7.597], [-13.476, 1.361, -5.76], [-9.596, 1.359, -5.75], [-5.758, 1.349, -5.773], [-1.923, 1.365, -5.794], [-17.321, 1.381, -5.807], [-11.534, 0.028, -5.728], [-7.677, -0.005, -5.78], [-3.836, -0.018, -5.787], [-0.004, -0.005, -5.795], [-15.405, 0.013, -5.76], [-11.539, 4.08, -3.846], [-7.693, 4.08, -3.846], [-3.846, 4.08, -3.846], [0.0, 4.08, -3.846], [-15.386, 4.08, -3.846], [-9.616, 2.72, -3.846], [-5.77, 2.72, -3.846], [-1.923, 2.72, -3.846], [-17.309, 2.72, -3.846], [-13.462, 2.72, -3.846], [-9.616, 1.36, -1.923], [-5.77, 1.36, -1.923], [-1.923, 1.36, -1.923], [-17.309, 1.36, -1.923], [-13.462, 1.36, -1.923], [-7.693, 0.0, -1.923], [-3.846, 0.0, -1.923], [-19.232, 0.0, -1.923], [-15.386, 0.0, -1.923], [-11.539, 0.0, -1.923], [-7.693, 4.08, 0.0], [-3.846, 4.08, 0.0], [0.0, 4.08, 0.0], [-15.386, 4.08, 0.0], [-11.539, 4.08, 0.0], [-5.77, 2.72, 0.0], [-1.923, 2.72, 0.0], [-17.309, 2.72, 0.0], [-13.462, 2.72, 0.0], [-9.616, 2.72, 0.0], [-5.77, 1.36, 1.923], [-1.923, 1.36, 1.923], [-17.309, 1.36, 1.923], [-13.462, 1.36, 1.923], [-9.616, 1.36, 1.923], [-3.846, 0.0, 1.923], [-19.232, 0.0, 1.923], [-15.386, 0.0, 1.923], [-11.539, 0.0, 1.923], [-7.693, 0.0, 1.923], [-3.846, 4.08, 3.846], [0.0, 4.08, 3.846], [-15.386, 4.08, 3.846], [-11.539, 4.08, 3.846], [-7.693, 4.08, 3.846], [-1.923, 2.72, 3.846], [-17.309, 2.72, 3.846], [-13.462, 2.72, 3.846], [-9.616, 2.72, 3.846], [-5.77, 2.72, 3.846], [-1.955, 1.33, 5.748], [-17.293, 1.305, 5.689], [-13.442, 1.362, 5.78], [-9.604, 1.392, 5.841], [-5.799, 1.37, 5.806], [-0.002, 0.019, 5.684], [-15.367, -0.008, 5.767], [-11.517, 0.001, 5.806], [-7.704, -0.027, 5.84], [-3.89, 0.002, 5.758], [-19.241, 3.99, 7.47], [-17.28, 2.627, 7.583], [-13.474, 2.747, 7.686], [-3.843, 4.08, 7.661], [-1.957, 2.726, 7.619], [-15.391, 4.067, 7.681], [-7.659, 4.074, 7.851], [-9.635, 2.738, 7.846], [-11.552, 4.123, 7.776], [-5.743, 2.701, 7.774], [-19.481, 0.165, 9.11], [-17.342, 1.192, 9.517], [-7.58, 0.091, 9.788], [-13.582, 1.459, 9.627], [-3.668, 5.418, 9.57], [-11.714, 0.046, 9.722], [-15.354, 5.329, 9.673], [-1.95, 1.622, 9.68], [-9.645, 1.36, 9.83], [-5.508, 1.409, 9.765], [-17.652, 3.866, 10.046], [-8.532, 3.429, 10.506], [-0.983, 4.165, 10.84], [-4.452, 2.372, 11.765], [-13.69, 2.422, 11.783], [-3.239, 4.521, 11.746], [-12.462, 4.524, 11.791], [-9.073, 5.164, 11.985], [-17.3, 1.885, 11.9], [-7.768, 1.824, 12.003], [-18.49, -0.159, 12.106], [-6.17, 4.862, 12.376], [-1.268, 2.005, 12.374], [-10.701, 2.116, 12.488], [-15.5, 4.817, 12.486], [-1.263, 4.774, 13.313], [-15.516, 2.15, 13.382], [-17.965, 3.493, 13.492], [-3.655, 0.761, 13.371], [-13.169, 0.732, 13.404], [-8.399, 3.503, 13.588], [-10.805, 4.812, 13.528], [-6.028, 2.143, 13.545], [-3.666, 3.468, 14.337], [-13.151, 3.447, 14.385], [-8.409, 0.767, 14.507], [-17.986, 0.814, 14.489], [-0.403, 3.484, 15.718], [-2.021, 0.756, 15.676], [-14.785, 0.767, 15.712], [-16.416, 3.509, 15.717], [-6.814, 3.493, 15.845], [-9.986, 3.484, 15.811], [-11.606, 0.774, 15.743], [-5.178, 0.757, 15.782], [-18.05, 0.754, 17.322], [-13.22, 3.518, 17.286], [-8.311, 0.787, 17.42], [-3.629, 3.453, 17.326], [-1.242, 4.781, 17.997], [-15.635, 2.112, 18.021], [-10.768, 4.897, 18.105], [-5.954, 2.156, 18.144], [-18.042, 3.472, 18.047], [-13.196, 0.807, 18.044], [-8.368, 3.51, 18.201], [-3.632, 0.713, 18.076], [-1.247, 2.065, 18.769], [-15.626, 4.853, 18.712], [-10.789, 2.169, 18.699], [-5.948, 4.852, 18.993], [-18.841, 4.826, 20.336], [-14.022, 2.225, 20.254], [-9.131, 4.955, 20.369], [-4.408, 2.059, 20.474], [-17.27, 2.135, 20.33], [-12.423, 4.872, 20.251], [-7.482, 2.116, 20.49], [-2.845, 4.747, 20.383]]}}, {"contact_face": "(101)", "contact_strains_percent": [3.2, -3.2], "area_angstrom2": 83.7, "formula": "Rh21Si101Zr44", "electron_barrier_eV": 0.17, "hole_barrier_eV": 0.95, "interface_energy_J_per_m2": -0.43, "rough_electron_barriers_at_the_semiconductors_upper_and_lower_faces_from_the_field_in_its_middle_eV": [0.38, -0.04], "depth_of_the_deepest_atom_whose_bonding_differs_from_the_bulks_angstrom": 5.8, "k_mesh": [6, 2, 1], "largest_force_eV_per_angstrom": 0.062, "relaxation_settled": true, "thickest_mixed_layer_angstrom": 4.8, "contact_atoms": 65, "contact_atoms_over_3.6_angstrom_from_the_semiconductors": 29, "structure_from_the_learned_potential": {"lattice_angstrom": [[0.0, 5.44, 0.0], [-15.386, 0.0, 0.0], [-5.264, -0.094, 38.267]], "species": ["Zr", "Zr", "Zr", "Rh", "Rh", "Rh", "Zr", "Zr", "Zr", "Rh", "Zr", "Si", "Rh", "Rh", "Zr", "Zr", "Zr", "Zr", "Si", "Si", "Si", "Zr", "Si", "Si", "Zr", "Si", "Si", "Si", "Si", "Si", "Si", "Zr", "Si", "Si", "Si", "Si", "Si", "Si", "Si", "Si", "Si", "Si", "Si", "Si", "Si", "Si", "Si", "Si", "Si", "Si", "Si", "Si", "Si", "Si", "Si", "Si", "Si", "Si", "Si", "Si", "Si", "Si", "Si", "Si", "Si", "Si", "Si", "Si", "Si", "Si", "Si", "Si", "Si", "Si", "Si", "Si", "Si", "Si", "Si", "Si", "Si", "Si", "Si", "Si", "Si", "Si", "Si", "Si", "Si", "Si", "Si", "Si", "Si", "Si", "Si", "Si", "Si", "Si", "Si", "Si", "Si", "Si", "Si", "Si", "Si", "Si", "Si", "Si", "Si", "Zr", "Si", "Si", "Si", "Si", "Zr", "Si", "Zr", "Zr", "Si", "Si", "Rh", "Zr", "Si", "Rh", "Rh", "Si", "Zr", "Si", "Si", "Si", "Rh", "Zr", "Zr", "Zr", "Rh", "Rh", "Zr", "Zr", "Zr", "Zr", "Zr", "Zr", "Rh", "Rh", "Rh", "Zr", "Zr", "Zr", "Zr", "Zr", "Zr", "Rh", "Rh", "Rh", "Zr", "Zr", "Zr", "Zr", "Zr", "Zr", "Rh", "Rh", "Rh", "Zr", "Zr", "Zr"], "cartesian_positions_angstrom": [[-9.221, 3.77, -14.986], [-14.337, -0.05, -14.689], [-4.162, 1.904, -14.796], [-13.85, 2.625, -14.497], [-8.658, 0.979, -14.574], [-3.248, 4.683, -14.338], [-6.05, 4.688, -14.387], [-1.168, 3.011, -14.022], [-11.371, 1.05, -14.084], [-11.488, 3.715, -13.476], [-6.819, 1.957, -12.806], [-9.465, 2.444, -12.589], [-4.598, 0.532, -12.218], [-14.531, 4.319, -12.074], [-3.891, 3.255, -11.944], [-14.2, 1.725, -11.993], [-1.77, 0.302, -11.832], [-9.329, 5.193, -11.809], [-6.548, 4.541, -11.795], [-12.283, 5.151, -11.823], [-1.189, 3.009, -11.361], [-11.346, 2.461, -10.771], [-5.453, 1.591, -10.07], [-15.147, 5.258, -9.95], [-7.971, 2.785, -10.099], [-3.96, 5.168, -9.918], [-2.854, 1.944, -9.847], [-7.456, 0.062, -9.694], [-11.501, 5.189, -9.547], [-13.351, 1.247, -9.434], [-9.581, 0.929, -9.186], [-1.87, 0.125, -8.17], [-5.8, 2.658, -7.855], [-15.218, 4.011, -7.839], [-1.941, 2.796, -7.755], [-3.981, 4.098, -7.722], [-7.635, 4.147, -7.707], [-13.411, 2.608, -7.578], [-9.571, 2.721, -7.643], [-11.532, 3.976, -7.583], [-13.46, 1.302, -5.687], [-9.587, 1.348, -5.747], [-5.786, 1.405, -5.829], [-1.93, 1.4, -5.78], [-11.516, -0.001, -5.748], [-7.672, 0.009, -5.757], [-3.889, 0.021, -5.791], [0.013, -0.042, -5.828], [-11.539, 4.08, -3.846], [-7.693, 4.08, -3.846], [-3.846, 4.08, -3.846], [0.0, 4.08, -3.846], [-9.616, 2.72, -3.846], [-5.77, 2.72, -3.846], [-1.923, 2.72, -3.846], [-13.462, 2.72, -3.846], [-9.616, 1.36, -1.923], [-5.77, 1.36, -1.923], [-1.923, 1.36, -1.923], [-13.462, 1.36, -1.923], [-7.693, 0.0, -1.923], [-3.846, 0.0, -1.923], [0.0, 0.0, -1.923], [-11.539, 0.0, -1.923], [-7.693, 4.08, 0.0], [-3.846, 4.08, 0.0], [0.0, 4.08, 0.0], [-11.539, 4.08, 0.0], [-5.77, 2.72, 0.0], [-1.923, 2.72, 0.0], [-13.462, 2.72, 0.0], [-9.616, 2.72, 0.0], [-5.77, 1.36, 1.923], [-1.923, 1.36, 1.923], [-13.462, 1.36, 1.923], [-9.616, 1.36, 1.923], [-3.846, 0.0, 1.923], [0.0, 0.0, 1.923], [-11.539, 0.0, 1.923], [-7.693, 0.0, 1.923], [-3.846, 4.08, 3.846], [0.0, 4.08, 3.846], [-11.539, 4.08, 3.846], [-7.693, 4.08, 3.846], [-1.923, 2.72, 3.846], [-13.462, 2.72, 3.846], [-9.616, 2.72, 3.846], [-5.77, 2.72, 3.846], [-1.916, 1.332, 5.717], [-13.429, 1.448, 5.885], [-9.663, 1.342, 5.766], [-5.785, 1.332, 5.772], [0.047, 0.08, 5.72], [-11.566, -0.019, 5.827], [-7.715, -0.004, 5.736], [-3.868, 0.002, 5.734], [-7.693, 3.905, 7.506], [-3.869, 3.992, 7.558], [-1.928, 2.725, 7.569], [-15.362, 4.274, 7.659], [-9.665, 2.665, 7.713], [-5.764, 2.584, 7.776], [-11.534, 4.183, 7.873], [-13.449, 2.799, 7.907], [-7.807, 5.04, 9.484], [-2.258, 1.412, 9.484], [-3.784, 5.079, 9.602], [-9.519, 1.235, 9.617], [-5.795, 0.933, 9.701], [-0.132, 3.027, 9.877], [-11.676, 0.027, 9.93], [-15.417, 0.352, 9.86], [-13.066, 1.961, 10.354], [-8.553, 3.184, 10.882], [-5.756, 3.392, 10.948], [-2.876, 3.226, 10.884], [-7.659, 0.692, 12.054], [-10.698, 1.671, 12.024], [-4.971, 0.897, 12.101], [-0.182, 4.646, 11.973], [-14.838, 1.411, 12.1], [-12.841, 4.178, 12.22], [-10.074, 4.476, 12.604], [-7.954, 3.434, 13.146], [-3.614, 2.667, 13.034], [-1.154, 2.72, 13.083], [-2.72, 5.279, 13.217], [-5.665, 4.363, 13.411], [-12.944, 1.536, 13.498], [-8.021, 1.652, 14.652], [-9.651, -0.032, 14.842], [-5.384, 1.453, 14.845], [-15.282, 5.11, 14.638], [-10.538, 2.815, 14.88], [-14.713, 2.34, 14.876], [-4.371, 4.072, 15.343], [-7.262, 4.247, 15.75], [-2.106, 2.399, 15.597], [-12.212, 0.153, 15.615], [-2.685, 5.185, 16.982], [-13.084, 3.081, 16.932], [-7.927, 1.53, 17.283], [-5.369, 0.122, 17.45], [-0.312, 3.779, 17.164], [-10.722, 1.579, 17.291], [-4.893, 2.756, 17.743], [-15.119, 0.917, 17.599], [-9.95, 4.273, 17.702], [-2.122, 2.435, 19.056], [-12.374, 0.481, 19.076], [-7.309, 4.26, 19.155], [-6.47, 1.507, 19.638], [-1.44, 5.111, 19.431], [-11.829, 3.157, 19.409], [-4.182, -0.119, 19.899], [-14.526, 3.558, 19.777], [-9.336, 1.674, 19.983], [-4.865, 2.7, 21.374], [-15.191, 0.95, 21.205], [-9.962, 4.457, 21.184], [-7.531, 2.983, 21.76], [-2.508, 1.074, 21.65], [-12.809, 4.776, 21.521], [-7.004, 0.2, 22.017], [-1.852, 3.764, 21.931], [-12.042, 1.971, 21.947]]}, "structure_relaxed_in_r2scan": {"lattice_angstrom": [[0.0, 5.44, 0.0], [-15.386, 0.0, 0.0], [-5.332, -0.135, 38.256]], "species": ["Zr", "Zr", "Zr", "Rh", "Rh", "Rh", "Zr", "Zr", "Zr", "Rh", "Zr", "Si", "Rh", "Rh", "Zr", "Zr", "Zr", "Zr", "Si", "Si", "Si", "Zr", "Si", "Si", "Zr", "Si", "Si", "Si", "Si", "Si", "Si", "Zr", "Si", "Si", "Si", "Si", "Si", "Si", "Si", "Si", "Si", "Si", "Si", "Si", "Si", "Si", "Si", "Si", "Si", "Si", "Si", "Si", "Si", "Si", "Si", "Si", "Si", "Si", "Si", "Si", "Si", "Si", "Si", "Si", "Si", "Si", "Si", "Si", "Si", "Si", "Si", "Si", "Si", "Si", "Si", "Si", "Si", "Si", "Si", "Si", "Si", "Si", "Si", "Si", "Si", "Si", "Si", "Si", "Si", "Si", "Si", "Si", "Si", "Si", "Si", "Si", "Si", "Si", "Si", "Si", "Si", "Si", "Si", "Si", "Si", "Si", "Si", "Si", "Si", "Zr", "Si", "Si", "Si", "Si", "Zr", "Si", "Zr", "Zr", "Si", "Si", "Rh", "Zr", "Si", "Rh", "Rh", "Si", "Zr", "Si", "Si", "Si", "Rh", "Zr", "Zr", "Zr", "Rh", "Rh", "Zr", "Zr", "Zr", "Zr", "Zr", "Zr", "Rh", "Rh", "Rh", "Zr", "Zr", "Zr", "Zr", "Zr", "Zr", "Rh", "Rh", "Rh", "Zr", "Zr", "Zr", "Zr", "Zr", "Zr", "Rh", "Rh", "Rh", "Zr", "Zr", "Zr"], "cartesian_positions_angstrom": [[-9.191, 3.771, -15.023], [-14.153, -0.189, -14.564], [-4.157, 1.902, -14.829], [-13.771, 2.519, -14.485], [-8.564, 0.942, -14.622], [-3.278, 4.699, -14.322], [-6.059, 4.646, -14.409], [-1.184, 2.993, -13.964], [-11.244, 1.055, -14.217], [-11.441, 3.73, -13.513], [-6.814, 1.923, -12.805], [-9.455, 2.459, -12.57], [-4.623, 0.521, -12.215], [-14.511, 4.23, -11.956], [-3.957, 3.255, -11.923], [-14.292, 1.682, -12.011], [-1.793, 0.311, -11.787], [-9.387, 5.251, -11.765], [-6.61, 4.54, -11.835], [-12.318, 5.234, -11.977], [-1.215, 3.008, -11.299], [-11.422, 2.482, -10.858], [-5.487, 1.537, -10.04], [-15.172, 5.298, -9.935], [-7.936, 2.808, -10.094], [-3.974, 5.17, -9.926], [-2.88, 1.948, -9.804], [-7.485, 0.074, -9.737], [-11.492, 5.166, -9.644], [-13.352, 1.235, -9.453], [-9.597, 0.947, -9.191], [-1.877, 0.081, -8.128], [-5.836, 2.651, -7.848], [-15.199, 4.008, -7.816], [-1.911, 2.76, -7.729], [-3.976, 4.028, -7.747], [-7.674, 4.168, -7.723], [-13.382, 2.609, -7.6], [-9.603, 2.742, -7.65], [-11.538, 4.03, -7.609], [-13.473, 1.318, -5.69], [-9.594, 1.358, -5.752], [-5.776, 1.396, -5.83], [-1.932, 1.375, -5.753], [-11.526, 0.012, -5.742], [-7.677, 0.011, -5.761], [-3.885, -0.007, -5.804], [0.021, -0.045, -5.813], [-11.539, 4.08, -3.846], [-7.693, 4.08, -3.846], [-3.846, 4.08, -3.846], [0.0, 4.08, -3.846], [-9.616, 2.72, -3.846], [-5.77, 2.72, -3.846], [-1.923, 2.72, -3.846], [-13.462, 2.72, -3.846], [-9.616, 1.36, -1.923], [-5.77, 1.36, -1.923], [-1.923, 1.36, -1.923], [-13.462, 1.36, -1.923], [-7.693, 0.0, -1.923], [-3.846, 0.0, -1.923], [0.0, 0.0, -1.923], [-11.539, 0.0, -1.923], [-7.693, 4.08, 0.0], [-3.846, 4.08, 0.0], [0.0, 4.08, 0.0], [-11.539, 4.08, 0.0], [-5.77, 2.72, 0.0], [-1.923, 2.72, 0.0], [-13.462, 2.72, 0.0], [-9.616, 2.72, 0.0], [-5.77, 1.36, 1.923], [-1.923, 1.36, 1.923], [-13.462, 1.36, 1.923], [-9.616, 1.36, 1.923], [-3.846, 0.0, 1.923], [0.0, 0.0, 1.923], [-11.539, 0.0, 1.923], [-7.693, 0.0, 1.923], [-3.846, 4.08, 3.846], [0.0, 4.08, 3.846], [-11.539, 4.08, 3.846], [-7.693, 4.08, 3.846], [-1.923, 2.72, 3.846], [-13.462, 2.72, 3.846], [-9.616, 2.72, 3.846], [-5.77, 2.72, 3.846], [-1.906, 1.346, 5.727], [-13.428, 1.459, 5.897], [-9.672, 1.345, 5.766], [-5.787, 1.344, 5.772], [0.058, 0.08, 5.733], [-11.571, -0.026, 5.833], [-7.721, 0.004, 5.736], [-3.863, 0.026, 5.715], [-7.692, 3.907, 7.5], [-3.897, 4.026, 7.534], [-1.933, 2.797, 7.542], [-15.346, 4.316, 7.715], [-9.672, 2.66, 7.721], [-5.767, 2.588, 7.772], [-11.552, 4.192, 7.886], [-13.463, 2.766, 7.964], [-7.822, 4.996, 9.508], [-2.363, 1.485, 9.425], [-3.807, 5.086, 9.592], [-9.515, 1.22, 9.622], [-5.823, 0.897, 9.774], [-0.2, 2.965, 9.916], [-11.701, 0.034, 9.948], [-15.543, 0.322, 9.798], [-12.994, 2.067, 10.368], [-8.55, 3.174, 10.88], [-5.766, 3.354, 10.973], [-2.885, 3.291, 10.872], [-7.668, 0.658, 12.072], [-10.631, 1.741, 12.012], [-5.003, 0.892, 12.166], [-0.228, 4.658, 11.929], [-14.83, 1.385, 12.002], [-12.86, 4.191, 12.185], [-10.084, 4.53, 12.648], [-7.994, 3.44, 13.139], [-3.636, 2.693, 12.99], [-1.143, 2.709, 13.026], [-2.715, 5.297, 13.256], [-5.673, 4.333, 13.442], [-12.924, 1.538, 13.412], [-8.002, 1.673, 14.668], [-9.598, -0.037, 14.899], [-5.357, 1.386, 14.883], [-15.269, 5.122, 14.608], [-10.524, 2.802, 14.878], [-14.672, 2.404, 14.775], [-4.369, 4.024, 15.354], [-7.257, 4.142, 15.811], [-2.086, 2.418, 15.558], [-12.162, 0.154, 15.546], [-2.679, 5.237, 16.936], [-13.063, 3.064, 16.868], [-7.882, 1.499, 17.29], [-5.414, 0.05, 17.49], [-0.331, 3.716, 17.118], [-10.655, 1.541, 17.311], [-4.896, 2.712, 17.734], [-15.109, 0.881, 17.533], [-9.94, 4.282, 17.708], [-2.099, 2.394, 19.027], [-12.411, 0.482, 19.007], [-7.286, 4.226, 19.225], [-6.459, 1.465, 19.692], [-1.449, 5.05, 19.362], [-11.767, 3.164, 19.358], [-4.187, -0.158, 19.904], [-14.514, 3.478, 19.698], [-9.309, 1.666, 19.962], [-4.866, 2.672, 21.442], [-15.181, 0.893, 21.083], [-9.966, 4.442, 21.207], [-7.56, 2.952, 21.827], [-2.55, 0.983, 21.616], [-12.809, 4.738, 21.452], [-6.978, 0.177, 22.132], [-1.847, 3.702, 21.864], [-12.078, 1.952, 21.851]]}}, {"contact_face": "(100)", "contact_strains_percent": [-1.2, -3.9], "area_angstrom2": 104.6, "formula": "Rh24Si125Zr43", "electron_barrier_eV": 0.4, "hole_barrier_eV": 0.72, "interface_energy_J_per_m2": -0.45, "rough_electron_barriers_at_the_semiconductors_upper_and_lower_faces_from_the_field_in_its_middle_eV": [0.28, 0.53], "depth_of_the_deepest_atom_whose_bonding_differs_from_the_bulks_angstrom": 3.9, "k_mesh": [6, 2, 1], "largest_force_eV_per_angstrom": 0.056, "relaxation_settled": true, "thickest_mixed_layer_angstrom": 2.6, "contact_atoms": 67, "contact_atoms_over_3.6_angstrom_from_the_semiconductors": 27, "structure_from_the_learned_potential": {"lattice_angstrom": [[0.0, 5.44, 0.0], [-19.232, 0.0, 0.0], [-2.082, 0.019, 35.277]], "species": ["Zr", "Zr", "Zr", "Zr", "Zr", "Zr", "Zr", "Zr", "Zr", "Zr", "Zr", "Zr", "Rh", "Rh", "Rh", "Rh", "Si", "Si", "Si", "Rh", "Si", "Si", "Si", "Rh", "Si", "Rh", "Si", "Si", "Si", "Si", "Si", "Si", "Si", "Zr", "Si", "Si", "Si", "Si", "Si", "Si", "Si", "Si", "Si", "Si", "Si", "Si", "Si", "Si", "Si", "Si", "Si", "Si", "Si", "Si", "Si", "Si", "Si", "Si", "Si", "Si", "Si", "Si", "Si", "Si", "Si", "Si", "Si", "Si", "Si", "Si", "Si", "Si", "Si", "Si", "Si", "Si", "Si", "Si", "Si", "Si", "Si", "Si", "Si", "Si", "Si", "Si", "Si", "Si", "Si", "Si", "Si", "Si", "Si", "Si", "Si", "Si", "Si", "Si", "Si", "Si", "Si", "Si", "Si", "Si", "Si", "Si", "Si", "Si", "Si", "Si", "Si", "Si", "Si", "Si", "Si", "Si", "Si", "Si", "Si", "Si", "Si", "Si", "Si", "Si", "Si", "Si", "Si", "Si", "Si", "Si", "Si", "Si", "Si", "Si", "Si", "Zr", "Si", "Si", "Si", "Si", "Si", "Si", "Si", "Si", "Zr", "Zr", "Zr", "Zr", "Zr", "Si", "Rh", "Rh", "Rh", "Rh", "Rh", "Si", "Zr", "Zr", "Zr", "Zr", "Zr", "Zr", "Zr", "Zr", "Zr", "Zr", "Zr", "Zr", "Rh", "Rh", "Rh", "Rh", "Rh", "Rh", "Zr", "Zr", "Zr", "Zr", "Zr", "Zr", "Zr", "Zr", "Zr", "Zr", "Zr", "Zr", "Rh", "Rh", "Rh", "Rh", "Rh", "Rh"], "cartesian_positions_angstrom": [[-6.663, 1.839, -13.983], [-2.403, 4.544, -13.879], [-15.141, 4.516, -14.014], [-8.74, 4.618, -14.011], [-0.278, 1.778, -13.884], [-13.116, 1.877, -13.93], [-9.93, 1.894, -13.106], [-11.986, 4.682, -13.077], [-18.216, 4.506, -12.72], [-3.614, 1.859, -12.603], [-5.646, 4.563, -12.588], [-16.226, 1.705, -12.652], [-1.471, 0.462, -11.51], [-1.144, 3.174, -11.478], [-8.022, 3.252, -11.553], [-7.986, 0.558, -11.487], [-6.057, 1.925, -11.372], [-9.93, 4.678, -11.43], [-3.242, 4.366, -11.288], [-13.697, 3.242, -11.489], [-15.838, 4.4, -11.45], [-18.579, 1.415, -11.272], [-11.896, 1.705, -11.333], [-14.001, 0.505, -11.189], [-9.602, 1.876, -10.241], [-17.409, 3.063, -10.189], [-12.133, 4.574, -10.186], [-0.052, 4.75, -9.985], [-2.36, 1.939, -9.852], [-7.031, 4.619, -9.866], [-15.168, 2.372, -9.93], [-4.691, 1.704, -9.514], [-4.7, 4.857, -9.536], [-16.861, 0.323, -9.274], [-14.092, 0.529, -8.824], [-9.633, 2.615, -7.931], [-11.611, 3.925, -7.911], [-1.892, 2.788, -7.705], [-0.001, 4.202, -7.66], [-13.518, 2.55, -7.654], [-5.671, 2.608, -7.558], [-17.255, 2.944, -7.78], [-7.65, 3.9, -7.739], [-3.86, 4.054, -7.509], [-15.193, 4.22, -7.526], [-13.423, 1.327, -5.681], [-9.644, 1.322, -5.888], [-5.798, 1.258, -5.695], [-1.914, 1.416, -5.782], [-17.285, 1.45, -5.859], [-11.549, -0.097, -5.89], [-7.724, -0.079, -5.835], [-3.818, 0.051, -5.7], [0.004, 0.092, -5.744], [-15.374, 0.089, -5.644], [-11.539, 4.08, -3.846], [-7.693, 4.08, -3.846], [-3.846, 4.08, -3.846], [0.0, 4.08, -3.846], [-15.386, 4.08, -3.846], [-9.616, 2.72, -3.846], [-5.77, 2.72, -3.846], [-1.923, 2.72, -3.846], [-17.309, 2.72, -3.846], [-13.462, 2.72, -3.846], [-9.616, 1.36, -1.923], [-5.77, 1.36, -1.923], [-1.923, 1.36, -1.923], [-17.309, 1.36, -1.923], [-13.462, 1.36, -1.923], [-7.693, 0.0, -1.923], [-3.846, 0.0, -1.923], [-19.232, 0.0, -1.923], [-15.386, 0.0, -1.923], [-11.539, 0.0, -1.923], [-7.693, 4.08, 0.0], [-3.846, 4.08, 0.0], [0.0, 4.08, 0.0], [-15.386, 4.08, 0.0], [-11.539, 4.08, 0.0], [-5.77, 2.72, 0.0], [-1.923, 2.72, 0.0], [-17.309, 2.72, 0.0], [-13.462, 2.72, 0.0], [-9.616, 2.72, 0.0], [-5.77, 1.36, 1.923], [-1.923, 1.36, 1.923], [-17.309, 1.36, 1.923], [-13.462, 1.36, 1.923], [-9.616, 1.36, 1.923], [-3.846, 0.0, 1.923], [-19.232, 0.0, 1.923], [-15.386, 0.0, 1.923], [-11.539, 0.0, 1.923], [-7.693, 0.0, 1.923], [-3.846, 4.08, 3.846], [0.0, 4.08, 3.846], [-15.386, 4.08, 3.846], [-11.539, 4.08, 3.846], [-7.693, 4.08, 3.846], [-1.923, 2.72, 3.846], [-17.309, 2.72, 3.846], [-13.462, 2.72, 3.846], [-9.616, 2.72, 3.846], [-5.77, 2.72, 3.846], [-1.951, 1.392, 5.806], [-17.33, 1.342, 5.746], [-13.434, 1.353, 5.779], [-9.624, 1.368, 5.8], [-5.754, 1.331, 5.731], [-0.042, 0.014, 5.76], [-15.375, 0.023, 5.737], [-11.519, -0.024, 5.806], [-7.707, 0.007, 5.75], [-3.837, -0.015, 5.796], [-15.407, 4.023, 7.585], [-7.688, 4.029, 7.618], [-17.364, 2.747, 7.612], [-5.754, 2.708, 7.61], [-0.036, 4.087, 7.668], [-13.433, 2.747, 7.705], [-1.959, 2.74, 7.773], [-11.48, 4.075, 7.774], [-3.878, 4.116, 7.779], [-9.581, 2.655, 7.789], [-15.57, 0.172, 9.255], [0.023, 5.46, 9.557], [-5.823, 1.409, 9.558], [-17.408, 1.552, 9.606], [-13.531, 1.389, 9.631], [-7.58, 5.257, 9.605], [-11.55, 0.022, 9.727], [-1.89, 1.365, 9.724], [-9.497, 1.279, 9.787], [-3.85, 0.018, 9.786], [-13.866, 4.118, 10.704], [-6.613, 3.316, 10.763], [-16.179, 5.223, 11.59], [-18.474, 4.778, 11.695], [-14.377, 1.668, 11.928], [-11.474, 4.39, 11.918], [-4.915, 4.578, 11.882], [-8.22, 1.887, 11.906], [-1.579, 2.095, 11.939], [-2.229, 4.795, 12.166], [-4.384, 1.846, 12.113], [-17.134, 2.285, 12.256], [-10.928, 1.683, 12.168], [-8.746, 4.634, 12.204], [-14.985, 4.159, 13.29], [-13.079, 0.263, 13.336], [-6.564, 3.241, 13.23], [-12.939, 3.026, 13.389], [-0.152, 3.391, 13.395], [-0.11, 0.711, 13.442], [-6.557, 0.544, 13.371], [-17.24, 4.669, 14.592], [-2.423, 1.902, 14.522], [-4.359, 4.625, 14.548], [-10.779, 4.546, 14.595], [-8.802, 1.855, 14.555], [-15.151, 1.72, 14.696], [-7.573, 4.604, 15.573], [-1.242, 4.654, 15.612], [-14.021, 4.47, 15.845], [-5.548, 1.884, 15.598], [-18.416, 1.954, 15.686], [-11.957, 1.771, 15.64], [-9.695, 3.194, 16.8], [-3.368, 3.254, 16.83], [-16.356, 3.191, 16.919], [-9.7, 0.47, 16.837], [-3.364, 0.536, 16.858], [-16.364, 0.481, 16.895], [-5.521, 4.586, 17.858], [-18.45, 4.582, 17.985], [-11.81, 4.54, 17.872], [-7.59, 1.866, 17.906], [-1.304, 1.87, 17.935], [-14.096, 1.814, 17.861], [-10.755, 1.838, 19.063], [-4.474, 1.863, 19.136], [-17.328, 1.858, 19.221], [-8.647, 4.586, 19.181], [-2.381, 4.583, 19.147], [-15.22, 4.545, 19.072], [-13.01, 0.508, 19.956], [-6.53, 0.5, 20.236], [-0.25, 0.452, 20.174], [-13.02, 3.227, 19.998], [-6.544, 3.222, 20.201], [-0.288, 3.16, 20.21]]}, "structure_relaxed_in_r2scan": {"lattice_angstrom": [[0.0, 5.44, 0.0], [-19.232, 0.0, 0.0], [-2.069, 0.039, 35.248]], "species": ["Zr", "Zr", "Zr", "Zr", "Zr", "Zr", "Zr", "Zr", "Zr", "Zr", "Zr", "Zr", "Rh", "Rh", "Rh", "Rh", "Si", "Si", "Si", "Rh", "Si", "Si", "Si", "Rh", "Si", "Rh", "Si", "Si", "Si", "Si", "Si", "Si", "Si", "Zr", "Si", "Si", "Si", "Si", "Si", "Si", "Si", "Si", "Si", "Si", "Si", "Si", "Si", "Si", "Si", "Si", "Si", "Si", "Si", "Si", "Si", "Si", "Si", "Si", "Si", "Si", "Si", "Si", "Si", "Si", "Si", "Si", "Si", "Si", "Si", "Si", "Si", "Si", "Si", "Si", "Si", "Si", "Si", "Si", "Si", "Si", "Si", "Si", "Si", "Si", "Si", "Si", "Si", "Si", "Si", "Si", "Si", "Si", "Si", "Si", "Si", "Si", "Si", "Si", "Si", "Si", "Si", "Si", "Si", "Si", "Si", "Si", "Si", "Si", "Si", "Si", "Si", "Si", "Si", "Si", "Si", "Si", "Si", "Si", "Si", "Si", "Si", "Si", "Si", "Si", "Si", "Si", "Si", "Si", "Si", "Si", "Si", "Si", "Si", "Si", "Si", "Zr", "Si", "Si", "Si", "Si", "Si", "Si", "Si", "Si", "Zr", "Zr", "Zr", "Zr", "Zr", "Si", "Rh", "Rh", "Rh", "Rh", "Rh", "Si", "Zr", "Zr", "Zr", "Zr", "Zr", "Zr", "Zr", "Zr", "Zr", "Zr", "Zr", "Zr", "Rh", "Rh", "Rh", "Rh", "Rh", "Rh", "Zr", "Zr", "Zr", "Zr", "Zr", "Zr", "Zr", "Zr", "Zr", "Zr", "Zr", "Zr", "Rh", "Rh", "Rh", "Rh", "Rh", "Rh"], "cartesian_positions_angstrom": [[-6.685, 1.813, -14.002], [-2.429, 4.558, -13.962], [-15.144, 4.463, -14.019], [-8.759, 4.63, -14.09], [-0.294, 1.776, -13.921], [-13.111, 1.914, -13.959], [-9.922, 1.91, -13.107], [-12.018, 4.714, -13.093], [-18.21, 4.483, -12.664], [-3.63, 1.873, -12.657], [-5.671, 4.538, -12.609], [-16.215, 1.669, -12.624], [-1.489, 0.44, -11.546], [-1.189, 3.158, -11.493], [-8.029, 3.235, -11.542], [-7.983, 0.538, -11.51], [-6.062, 1.921, -11.368], [-9.923, 4.663, -11.457], [-3.262, 4.345, -11.322], [-13.658, 3.226, -11.459], [-15.818, 4.352, -11.446], [-18.61, 1.41, -11.26], [-11.886, 1.657, -11.308], [-14.014, 0.485, -11.173], [-9.576, 1.808, -10.221], [-17.379, 3.02, -10.178], [-12.1, 4.594, -10.21], [-0.093, 4.722, -10.005], [-2.358, 1.881, -9.861], [-7.036, 4.622, -9.867], [-15.146, 2.335, -9.922], [-4.696, 1.685, -9.509], [-4.696, 4.836, -9.543], [-16.893, 0.314, -9.318], [-14.128, 0.498, -8.8], [-9.642, 2.597, -7.919], [-11.614, 3.933, -7.908], [-1.875, 2.762, -7.723], [0.007, 4.208, -7.658], [-13.537, 2.559, -7.676], [-5.682, 2.599, -7.548], [-17.259, 2.93, -7.78], [-7.661, 3.896, -7.741], [-3.85, 4.025, -7.515], [-15.228, 4.218, -7.498], [-13.417, 1.34, -5.691], [-9.643, 1.319, -5.875], [-5.802, 1.246, -5.693], [-1.917, 1.417, -5.78], [-17.295, 1.453, -5.842], [-11.549, -0.097, -5.891], [-7.727, -0.091, -5.834], [-3.814, 0.04, -5.714], [-0.001, 0.092, -5.741], [-15.376, 0.103, -5.63], [-11.539, 4.08, -3.846], [-7.693, 4.08, -3.846], [-3.846, 4.08, -3.846], [0.0, 4.08, -3.846], [-15.386, 4.08, -3.846], [-9.616, 2.72, -3.846], [-5.77, 2.72, -3.846], [-1.923, 2.72, -3.846], [-17.309, 2.72, -3.846], [-13.462, 2.72, -3.846], [-9.616, 1.36, -1.923], [-5.77, 1.36, -1.923], [-1.923, 1.36, -1.923], [-17.309, 1.36, -1.923], [-13.462, 1.36, -1.923], [-7.693, 0.0, -1.923], [-3.846, 0.0, -1.923], [-19.232, 0.0, -1.923], [-15.386, 0.0, -1.923], [-11.539, 0.0, -1.923], [-7.693, 4.08, 0.0], [-3.846, 4.08, 0.0], [0.0, 4.08, 0.0], [-15.386, 4.08, 0.0], [-11.539, 4.08, 0.0], [-5.77, 2.72, 0.0], [-1.923, 2.72, 0.0], [-17.309, 2.72, 0.0], [-13.462, 2.72, 0.0], [-9.616, 2.72, 0.0], [-5.77, 1.36, 1.923], [-1.923, 1.36, 1.923], [-17.309, 1.36, 1.923], [-13.462, 1.36, 1.923], [-9.616, 1.36, 1.923], [-3.846, 0.0, 1.923], [-19.232, 0.0, 1.923], [-15.386, 0.0, 1.923], [-11.539, 0.0, 1.923], [-7.693, 0.0, 1.923], [-3.846, 4.08, 3.846], [0.0, 4.08, 3.846], [-15.386, 4.08, 3.846], [-11.539, 4.08, 3.846], [-7.693, 4.08, 3.846], [-1.923, 2.72, 3.846], [-17.309, 2.72, 3.846], [-13.462, 2.72, 3.846], [-9.616, 2.72, 3.846], [-5.77, 2.72, 3.846], [-1.953, 1.392, 5.806], [-17.33, 1.342, 5.753], [-13.437, 1.35, 5.783], [-9.626, 1.363, 5.796], [-5.752, 1.322, 5.721], [-0.044, 0.016, 5.765], [-15.375, 0.014, 5.752], [-11.52, -0.034, 5.812], [-7.71, 0.006, 5.748], [-3.832, -0.017, 5.792], [-15.408, 4.028, 7.62], [-7.68, 4.028, 7.608], [-17.368, 2.744, 7.62], [-5.751, 2.713, 7.583], [-0.042, 4.093, 7.677], [-13.433, 2.724, 7.719], [-1.96, 2.734, 7.777], [-11.472, 4.061, 7.788], [-3.878, 4.12, 7.774], [-9.567, 2.639, 7.792], [-15.628, 0.175, 9.307], [0.005, 5.445, 9.586], [-5.834, 1.435, 9.525], [-17.448, 1.585, 9.629], [-13.549, 1.366, 9.656], [-7.554, 5.252, 9.588], [-11.574, 0.004, 9.725], [-1.902, 1.396, 9.756], [-9.491, 1.286, 9.806], [-3.881, 0.012, 9.787], [-13.908, 4.122, 10.693], [-6.596, 3.321, 10.759], [-16.212, 5.232, 11.677], [-18.485, 4.761, 11.725], [-14.382, 1.702, 11.91], [-11.479, 4.408, 11.915], [-4.838, 4.569, 11.864], [-8.23, 1.931, 11.889], [-1.525, 2.129, 11.973], [-2.186, 4.853, 12.087], [-4.312, 1.865, 12.105], [-17.17, 2.28, 12.274], [-10.904, 1.699, 12.163], [-8.756, 4.671, 12.195], [-14.98, 4.166, 13.314], [-13.066, 0.303, 13.324], [-6.536, 3.284, 13.21], [-12.942, 3.05, 13.346], [-0.163, 3.425, 13.462], [-0.102, 0.737, 13.459], [-6.521, 0.565, 13.322], [-17.22, 4.704, 14.602], [-2.392, 1.96, 14.579], [-4.28, 4.674, 14.524], [-10.764, 4.535, 14.591], [-8.805, 1.874, 14.53], [-15.181, 1.702, 14.661], [-7.546, 4.63, 15.541], [-1.174, 4.714, 15.707], [-13.96, 4.452, 15.843], [-5.532, 1.926, 15.542], [-18.48, 1.991, 15.81], [-11.972, 1.746, 15.634], [-9.677, 3.209, 16.75], [-3.407, 3.281, 16.782], [-16.292, 3.167, 16.829], [-9.702, 0.489, 16.748], [-3.426, 0.566, 16.801], [-16.341, 0.452, 16.863], [-5.534, 4.602, 17.852], [-18.457, 4.588, 18.031], [-11.843, 4.525, 17.866], [-7.556, 1.873, 17.853], [-1.317, 1.872, 17.98], [-14.076, 1.784, 17.853], [-10.755, 1.832, 19.002], [-4.471, 1.869, 19.115], [-17.327, 1.862, 19.148], [-8.665, 4.592, 19.092], [-2.367, 4.573, 19.117], [-15.231, 4.52, 19.015], [-13.028, 0.521, 19.966], [-6.578, 0.505, 20.23], [-0.24, 0.459, 20.236], [-13.018, 3.233, 20.003], [-6.579, 3.22, 20.177], [-0.273, 3.172, 20.269]]}}, {"contact_face": "(101)", "contact_strains_percent": [5.1, -5.0], "area_angstrom2": 83.7, "formula": "Rh19Si112Zr42", "electron_barrier_eV": 0.27, "hole_barrier_eV": 0.85, "interface_energy_J_per_m2": -0.33, "k_mesh": [4, 2, 1], "largest_force_eV_per_angstrom": 0.032, "relaxation_settled": true, "thickest_mixed_layer_angstrom": 4.0, "contact_atoms": 61, "contact_atoms_over_3.6_angstrom_from_the_semiconductors": 30, "structure_from_the_learned_potential": {"lattice_angstrom": [[3.846, 5.44, 0.0], [-11.539, 5.44, 0.0], [-1.371, -0.023, 40.009]], "species": ["Zr", "Zr", "Zr", "Rh", "Rh", "Rh", "Zr", "Zr", "Zr", "Zr", "Zr", "Zr", "Rh", "Rh", "Rh", "Zr", "Si", "Zr", "Zr", "Si", "Si", "Si", "Si", "Si", "Si", "Si", "Rh", "Zr", "Si", "Si", "Si", "Si", "Si", "Si", "Si", "Si", "Si", "Si", "Si", "Si", "Si", "Si", "Si", "Si", "Si", "Si", "Si", "Si", "Si", "Si", "Si", "Si", "Si", "Si", "Si", "Si", "Si", "Si", "Si", "Si", "Si", "Si", "Si", "Si", "Si", "Si", "Si", "Si", "Si", "Si", "Si", "Si", "Si", "Si", "Si", "Si", "Si", "Si", "Si", "Si", "Si", "Si", "Si", "Si", "Si", "Si", "Si", "Si", "Si", "Si", "Si", "Si", "Si", "Si", "Si", "Si", "Si", "Si", "Si", "Si", "Si", "Si", "Si", "Si", "Si", "Si", "Si", "Si", "Si", "Si", "Si", "Si", "Si", "Si", "Si", "Si", "Si", "Si", "Si", "Si", "Si", "Si", "Si", "Rh", "Zr", "Zr", "Si", "Si", "Zr", "Si", "Si", "Si", "Si", "Zr", "Si", "Zr", "Si", "Zr", "Zr", "Zr", "Rh", "Rh", "Zr", "Si", "Zr", "Zr", "Zr", "Zr", "Zr", "Rh", "Rh", "Rh", "Zr", "Zr", "Zr", "Zr", "Zr", "Zr", "Rh", "Rh", "Rh", "Zr", "Zr", "Zr", "Zr", "Zr", "Zr", "Rh", "Rh", "Rh", "Zr", "Zr", "Zr"], "cartesian_positions_angstrom": [[-1.366, 1.222, -15.994], [-2.568, 6.698, -15.841], [-7.67, 6.681, -15.753], [-3.924, 2.01, -15.622], [1.259, 1.94, -15.58], [-5.17, 7.463, -15.436], [-5.09, 4.578, -15.466], [-0.015, 4.522, -15.291], [-6.395, 10.012, -15.204], [-2.513, 3.739, -13.913], [2.568, 3.745, -13.896], [-7.57, 3.72, -13.879], [1.097, 6.296, -13.447], [-3.663, 6.268, -13.299], [-8.977, 6.323, -13.225], [-0.079, 1.676, -13.153], [-5.299, 4.568, -12.838], [-6.452, 7.128, -12.669], [-1.251, 7.25, -12.583], [-6.878, 10.008, -12.309], [0.176, 4.329, -12.229], [-2.254, 2.386, -11.596], [-8.505, 4.728, -11.525], [-9.535, 8.088, -11.504], [-3.415, 4.518, -11.479], [-3.947, 7.787, -11.464], [2.489, 5.053, -11.393], [-6.043, 4.016, -10.348], [0.065, 5.282, -9.834], [-5.68, 6.915, -9.806], [-1.815, 6.775, -9.726], [-11.506, 5.457, -9.576], [-1.973, 1.346, -9.546], [-9.744, 6.984, -9.469], [-7.809, 5.727, -9.463], [-3.776, 5.494, -9.388], [-1.892, 8.131, -7.743], [-5.754, 8.154, -7.769], [-0.029, 4.107, -7.757], [-7.686, 4.088, -7.717], [-7.661, 9.528, -7.681], [-1.905, 2.702, -7.646], [-3.826, 4.032, -7.596], [1.906, 2.827, -7.575], [-5.76, 6.818, -5.806], [-1.936, 6.799, -5.778], [-9.603, 6.801, -5.748], [-1.914, 1.332, -5.75], [-7.669, 5.443, -5.774], [-3.859, 5.454, -5.74], [-11.512, 5.438, -5.759], [-0.017, 5.444, -5.804], [-7.693, 4.08, -3.846], [-3.846, 4.08, -3.846], [-7.693, 9.519, -3.846], [0.0, 4.08, -3.846], [-5.77, 8.159, -3.846], [-5.77, 2.72, -3.846], [-9.616, 8.159, -3.846], [-1.923, 2.72, -3.846], [-5.77, 6.8, -1.923], [-1.923, 6.8, -1.923], [-9.616, 6.8, -1.923], [-1.923, 1.36, -1.923], [-7.693, 5.44, -1.923], [-3.846, 5.44, -1.923], [-11.539, 5.44, -1.923], [0.0, 5.44, -1.923], [-7.693, 4.08, 0.0], [-3.846, 4.08, 0.0], [-7.693, 9.519, 0.0], [0.0, 4.08, 0.0], [-5.77, 8.159, 0.0], [-5.77, 2.72, 0.0], [-9.616, 8.159, 0.0], [-1.923, 2.72, 0.0], [-5.77, 6.8, 1.923], [-1.923, 6.8, 1.923], [-9.616, 6.8, 1.923], [-1.923, 1.36, 1.923], [-7.693, 5.44, 1.923], [-3.846, 5.44, 1.923], [-11.539, 5.44, 1.923], [0.0, 5.44, 1.923], [-7.693, 4.08, 3.846], [-3.846, 4.08, 3.846], [-7.693, 9.519, 3.846], [0.0, 4.08, 3.846], [-5.77, 8.159, 3.846], [-5.77, 2.72, 3.846], [-9.616, 8.159, 3.846], [-1.923, 2.72, 3.846], [-5.812, 6.793, 5.788], [-1.912, 6.802, 5.775], [-9.62, 6.814, 5.787], [-1.902, 1.338, 5.739], [-7.72, 5.417, 5.767], [-3.858, 5.476, 5.717], [-11.523, 5.424, 5.815], [0.004, 5.442, 5.782], [-7.716, 3.942, 7.615], [-1.899, 2.764, 7.59], [-3.827, 4.089, 7.578], [1.899, 2.778, 7.693], [-1.877, 8.143, 7.718], [-5.848, 8.102, 7.767], [-0.001, 4.137, 7.758], [-7.695, 9.547, 7.805], [-3.777, 5.516, 9.406], [-1.963, 1.364, 9.438], [-7.848, 5.28, 9.473], [-9.594, 6.85, 9.588], [-5.823, 6.617, 9.632], [-1.895, 6.91, 9.741], [-0.016, 5.448, 9.746], [3.76, 5.372, 9.848], [-8.889, 8.442, 11.228], [-5.377, 9.775, 11.272], [-3.764, 4.218, 11.275], [-1.91, 2.802, 11.288], [0.214, 3.594, 11.63], [-5.731, 2.983, 11.67], [-5.258, 7.524, 11.768], [-10.552, 6.342, 11.852], [1.836, 5.578, 11.946], [-7.498, 6.121, 12.031], [-3.558, 5.904, 12.883], [-7.782, 10.321, 13.589], [-3.847, 8.715, 13.717], [-0.417, 1.936, 13.698], [-9.415, 5.407, 13.757], [-1.498, 7.444, 13.811], [-0.155, 4.922, 13.8], [-2.901, 3.168, 13.808], [-6.499, 7.711, 13.86], [-9.323, 8.263, 13.952], [-5.565, 5.186, 13.998], [-2.947, 5.773, 15.485], [2.106, 5.783, 15.494], [-7.766, 5.964, 15.636], [-0.398, 6.606, 15.753], [-5.322, 6.864, 15.884], [-6.633, 9.376, 15.921], [-10.509, 6.662, 15.908], [-0.389, 3.519, 16.087], [-5.457, 3.648, 16.192], [-9.19, 8.467, 17.565], [-2.876, 2.892, 17.602], [-4.138, 8.485, 17.73], [-9.213, 5.575, 17.912], [0.923, 5.419, 17.961], [-4.093, 5.479, 17.988], [-0.285, 0.809, 18.278], [-1.564, 6.252, 18.339], [-6.59, 6.323, 18.46], [-6.646, 9.121, 19.757], [-0.241, 3.579, 19.691], [-5.35, 3.622, 19.729], [-7.942, 4.434, 20.134], [2.324, 4.35, 20.144], [-2.765, 4.34, 20.132], [-9.186, 6.96, 20.416], [-2.756, 1.445, 20.41], [-4.037, 6.916, 20.467], [-0.141, 0.578, 21.956], [-1.425, 6.019, 21.952], [-6.56, 6.121, 21.928], [-7.836, 8.575, 22.316], [-1.402, 3.078, 22.236], [-6.581, 3.115, 22.189], [1.161, 3.823, 22.672], [-3.947, 3.878, 22.623], [-5.264, 9.326, 22.692]]}, "structure_relaxed_in_r2scan": {"lattice_angstrom": [[3.846, 5.44, 0.0], [-11.539, 5.44, 0.0], [-1.291, 0.066, 39.953]], "species": ["Zr", "Zr", "Zr", "Rh", "Rh", "Rh", "Zr", "Zr", "Zr", "Zr", "Zr", "Zr", "Rh", "Rh", "Rh", "Zr", "Si", "Zr", "Zr", "Si", "Si", "Si", "Si", "Si", "Si", "Si", "Rh", "Zr", "Si", "Si", "Si", "Si", "Si", "Si", "Si", "Si", "Si", "Si", "Si", "Si", "Si", "Si", "Si", "Si", "Si", "Si", "Si", "Si", "Si", "Si", "Si", "Si", "Si", "Si", "Si", "Si", "Si", "Si", "Si", "Si", "Si", "Si", "Si", "Si", "Si", "Si", "Si", "Si", "Si", "Si", "Si", "Si", "Si", "Si", "Si", "Si", "Si", "Si", "Si", "Si", "Si", "Si", "Si", "Si", "Si", "Si", "Si", "Si", "Si", "Si", "Si", "Si", "Si", "Si", "Si", "Si", "Si", "Si", "Si", "Si", "Si", "Si", "Si", "Si", "Si", "Si", "Si", "Si", "Si", "Si", "Si", "Si", "Si", "Si", "Si", "Si", "Si", "Si", "Si", "Si", "Si", "Si", "Si", "Rh", "Zr", "Zr", "Si", "Si", "Zr", "Si", "Si", "Si", "Si", "Zr", "Si", "Zr", "Si", "Zr", "Zr", "Zr", "Rh", "Rh", "Zr", "Si", "Zr", "Zr", "Zr", "Zr", "Zr", "Rh", "Rh", "Rh", "Zr", "Zr", "Zr", "Zr", "Zr", "Zr", "Rh", "Rh", "Rh", "Zr", "Zr", "Zr", "Zr", "Zr", "Zr", "Rh", "Rh", "Rh", "Zr", "Zr", "Zr"], "cartesian_positions_angstrom": [[-1.348, 1.17, -16.019], [-2.508, 6.67, -15.83], [-7.657, 6.652, -15.774], [-3.83, 2.076, -15.61], [1.308, 1.984, -15.589], [-5.087, 7.518, -15.438], [-5.061, 4.558, -15.404], [0.009, 4.537, -15.289], [-6.408, 10.005, -15.221], [-2.429, 3.782, -13.856], [2.601, 3.799, -13.942], [-7.572, 3.76, -13.831], [1.118, 6.315, -13.425], [-3.644, 6.339, -13.258], [-8.949, 6.34, -13.24], [-0.049, 1.708, -13.192], [-5.292, 4.647, -12.782], [-6.442, 7.154, -12.709], [-1.215, 7.319, -12.573], [-6.848, 10.06, -12.335], [0.267, 4.361, -12.228], [-2.178, 2.39, -11.578], [-8.485, 4.793, -11.493], [-9.403, 8.087, -11.537], [-3.373, 4.53, -11.467], [-3.966, 7.856, -11.434], [2.556, 5.093, -11.373], [-6.04, 4.075, -10.299], [0.081, 5.265, -9.842], [-5.67, 6.922, -9.869], [-1.759, 6.809, -9.723], [-11.476, 5.487, -9.539], [-1.954, 1.33, -9.534], [-9.726, 7.022, -9.49], [-7.823, 5.729, -9.379], [-3.73, 5.558, -9.4], [-1.894, 8.12, -7.721], [-5.773, 8.104, -7.788], [-0.029, 4.109, -7.752], [-7.716, 4.041, -7.704], [-7.644, 9.532, -7.674], [-1.923, 2.708, -7.652], [-3.838, 4.061, -7.617], [1.913, 2.838, -7.571], [-5.778, 6.803, -5.805], [-1.932, 6.8, -5.768], [-9.601, 6.805, -5.752], [-1.915, 1.341, -5.754], [-7.684, 5.42, -5.779], [-3.865, 5.452, -5.74], [-11.513, 5.441, -5.759], [-0.016, 5.443, -5.799], [-7.693, 4.08, -3.846], [-3.846, 4.08, -3.846], [-7.693, 9.519, -3.846], [0.0, 4.08, -3.846], [-5.77, 8.159, -3.846], [-5.77, 2.72, -3.846], [-9.616, 8.159, -3.846], [-1.923, 2.72, -3.846], [-5.77, 6.8, -1.923], [-1.923, 6.8, -1.923], [-9.616, 6.8, -1.923], [-1.923, 1.36, -1.923], [-7.693, 5.44, -1.923], [-3.846, 5.44, -1.923], [-11.539, 5.44, -1.923], [0.0, 5.44, -1.923], [-7.693, 4.08, 0.0], [-3.846, 4.08, 0.0], [-7.693, 9.519, 0.0], [0.0, 4.08, 0.0], [-5.77, 8.159, 0.0], [-5.77, 2.72, 0.0], [-9.616, 8.159, 0.0], [-1.923, 2.72, 0.0], [-5.77, 6.8, 1.923], [-1.923, 6.8, 1.923], [-9.616, 6.8, 1.923], [-1.923, 1.36, 1.923], [-7.693, 5.44, 1.923], [-3.846, 5.44, 1.923], [-11.539, 5.44, 1.923], [0.0, 5.44, 1.923], [-7.693, 4.08, 3.846], [-3.846, 4.08, 3.846], [-7.693, 9.519, 3.846], [0.0, 4.08, 3.846], [-5.77, 8.159, 3.846], [-5.77, 2.72, 3.846], [-9.616, 8.159, 3.846], [-1.923, 2.72, 3.846], [-5.809, 6.796, 5.792], [-1.91, 6.801, 5.779], [-9.619, 6.826, 5.799], [-1.904, 1.335, 5.727], [-7.72, 5.424, 5.758], [-3.856, 5.471, 5.718], [-11.519, 5.43, 5.812], [0.007, 5.437, 5.779], [-7.706, 3.948, 7.593], [-1.887, 2.747, 7.576], [-3.819, 4.079, 7.576], [1.914, 2.775, 7.727], [-1.873, 8.14, 7.722], [-5.847, 8.113, 7.766], [0.003, 4.132, 7.751], [-7.69, 9.575, 7.818], [-3.785, 5.542, 9.371], [-1.984, 1.294, 9.373], [-7.88, 5.259, 9.465], [-9.537, 6.904, 9.674], [-5.822, 6.629, 9.637], [-1.896, 6.899, 9.742], [-0.045, 5.429, 9.725], [3.756, 5.292, 9.917], [-8.694, 8.582, 11.207], [-5.384, 9.771, 11.171], [-3.844, 4.216, 11.212], [-1.951, 2.826, 11.137], [0.174, 3.514, 11.701], [-5.79, 2.987, 11.643], [-5.198, 7.535, 11.737], [-10.594, 6.374, 11.844], [1.774, 5.621, 11.918], [-7.547, 6.196, 11.987], [-3.673, 5.879, 12.864], [-7.798, 10.387, 13.561], [-3.895, 8.745, 13.743], [-0.46, 1.985, 13.698], [-9.424, 5.485, 13.753], [-1.516, 7.673, 13.876], [-0.144, 4.972, 13.825], [-2.905, 3.193, 13.63], [-6.522, 7.764, 13.825], [-9.352, 8.342, 13.904], [-5.599, 5.14, 14.004], [-2.888, 5.724, 15.405], [2.087, 5.821, 15.463], [-7.767, 6.034, 15.62], [-0.404, 6.66, 15.75], [-5.264, 6.885, 15.804], [-6.693, 9.447, 15.889], [-10.506, 6.732, 15.864], [-0.376, 3.573, 16.124], [-5.468, 3.729, 16.275], [-9.151, 8.517, 17.562], [-2.885, 2.914, 17.625], [-4.188, 8.527, 17.697], [-9.154, 5.635, 17.914], [0.876, 5.376, 17.914], [-4.068, 5.518, 17.925], [-0.239, 0.832, 18.227], [-1.563, 6.34, 18.344], [-6.532, 6.43, 18.461], [-6.589, 9.171, 19.791], [-0.225, 3.565, 19.698], [-5.298, 3.646, 19.724], [-7.841, 4.516, 20.101], [2.361, 4.391, 20.078], [-2.718, 4.397, 20.076], [-9.098, 6.986, 20.414], [-2.707, 1.434, 20.356], [-3.989, 6.96, 20.45], [-0.083, 0.659, 21.899], [-1.384, 6.133, 21.902], [-6.473, 6.213, 21.966], [-7.752, 8.643, 22.272], [-1.371, 3.139, 22.206], [-6.48, 3.234, 22.178], [1.222, 3.919, 22.622], [-3.863, 4.011, 22.599], [-5.158, 9.435, 22.679]]}}], "notes_on_the_results": {"notes": ["at electron barriers under 0.11 eV the Fermi level is inside r²SCAN's own conduction band, whose electrons may hold the barrier up", "in all of its cells the two crystals have mixed, so the interface isn't abrupt: the barrier there is that of the mixed layer found, and not of the contact's own crystal and face, and the interface energy includes the heat of that reaction, as far as this thin cell and short search let it go", "the search could add or remove atoms at the chemical potentials given, as if from a reservoir, and the interface energy includes what that gained; had the two crystals been their only source, with pure elements left over, the same cells would give −0.27 J/m², or less if those elements reacted in turn"]}, "run_times": ["structure search with the learned potential PET-MAD, 6 runs (159 to 217 atoms): 744 to 1,217 s each on 16 vCPUs (AMD EPYC).", "r²SCAN relaxation in our DFT code, 4 runs (166 to 213 atoms): 412 to 906 s each on 16 vCPUs (AMD EPYC, Intel Xeon).", "r²SCAN single point in our DFT code (213 atoms): 391 s on 60 vCPUs (AMD EPYC).", "r²SCAN single point in our DFT code, 3 runs (166 to 192 atoms): 107 to 287 s each on 16 vCPUs (AMD EPYC)."]}